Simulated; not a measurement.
{"series": "Core levels after adsorption of the carboxylic acids, RCOOH, on bare cubic TaN(100), distorted", "what_changes": "the group R", "about": "These values are gathered from the members' own records, and the series may have further members that aren't given here. A pair of members is compared in the methods that have both. The methods disagree on it if two put it in opposite orders, each by more than any stated margin, and it's otherwise too close to tell if one is within that margin. Signs are counted likewise. A percentage is null where the mean size is within the margin. Agreement between methods doesn't show that they're right.", "quantities": [{"quantity": "O 1s binding energy from the Fermi level, in eV", "methods_and_checks": ["Plane-wave PAW DFT in VASP 6.6.1, as the difference of total energies with and without a core hole, corrected on a surface for the hole's periodic images. Each functional takes the same structure, which r²SCAN+rVV10 in our DFT code relaxed, mostly from a learned potential's proposal. Each element's binding energies are tied to one measured line, so the functionals' agreement on their size shows little, and it's their changes between members that test them. The runs have a frozen core, and on our test molecules r²SCAN's 2p shifts of Al, Si, P and S were on average 6 to 7% larger than all-electron PySCF's, by up to 0.6 eV, and some metals' were off by as large a share or more. A small shift whose initial- and final-state parts nearly cancel can be off by a larger one. A member with unlike atoms of an element gives the sort that its note names. Unless the quantity names an element, that atom can be of another element from one member to the next, as the one that binds comes first. Outside metals each face has its own zero, its vacuum level, so a change of binding energy between faces includes that of their potentials, and spectra wouldn't show it as it stands. Members can differ in their site and coverage, and their own records have the known errors."], "members": [{"member": "HCOOH", "note": "1s of O in HCOOH, bonded to C, and to Ta of the surface; its own record has a doubt; its sort is unchecked against measurements. Here the slab is probably too thin or too distorted, so Ta's lines may be off by 0.8 eV, which can be most of a shift, and others are less sure.", "r²SCAN": 531.76, "RPBE": 531.72, "PBEsol": 531.81}, {"member": "AcOH", "note": "1s of O in AcOH, bonded to C, and to Ta of the surface; its own record has a doubt; its sort is unchecked against measurements. Here the slab is probably too thin or too distorted, so Ta's lines may be off by 0.8 eV, which can be most of a shift, and others are less sure.", "r²SCAN": 531.81, "RPBE": 531.77, "PBEsol": 531.85}, {"member": "EtCOOH", "note": "1s of O in EtCOOH, bonded to C, and to Ta of the surface; its own record has a doubt; its sort is unchecked against measurements. Here the slab is probably too thin or too distorted, so Ta's lines may be off by 0.8 eV, which can be most of a shift, and others are less sure.", "r²SCAN": 531.83, "RPBE": 531.77, "PBEsol": 531.86}, {"member": "CF3COOH", "note": "1s of O in CF3COOH, bonded to C, and to Ta of the surface; its own record has a doubt; its sort is unchecked against measurements. Here the slab is probably too thin or too distorted, so Ta's lines may be off by 0.8 eV, which can be most of a shift, and others are less sure.", "r²SCAN": 531.19, "RPBE": 531.14, "PBEsol": 531.25}], "agreement": {"margin": 0.1, "all methods": {"on_each_member's_sign": {"agree": 4, "disagree": 0}, "on_each_pair's_order": {"agree": 3, "disagree": 0, "too_close_to_tell": 3}}, "RPBE against r²SCAN": {"on_each_member's_sign": {"agree": 4, "disagree": 0}, "on_each_pair's_order": {"agree": 3, "disagree": 0, "too_close_to_tell": 3}, "mean_difference": -0.0475, "mean_absolute_difference_as_percent_of_the_mean_size": 0.0, "mean_absolute_difference_in_changes_between_members_as_percent_of_their_mean_size": 3.6}, "PBEsol against r²SCAN": {"on_each_member's_sign": {"agree": 4, "disagree": 0}, "on_each_pair's_order": {"agree": 3, "disagree": 0, "too_close_to_tell": 3}, "mean_difference": 0.045, "mean_absolute_difference_as_percent_of_the_mean_size": 0.0, "mean_absolute_difference_in_changes_between_members_as_percent_of_their_mean_size": 5.1}}}, {"quantity": "shift of the named atom's line from the free molecule's, in eV", "methods_and_checks": ["Plane-wave PAW DFT in VASP 6.6.1, as the difference of total energies with and without a core hole, corrected on a surface for the hole's periodic images. Each functional takes the same structure, which r²SCAN+rVV10 in our DFT code relaxed, mostly from a learned potential's proposal. Each element's binding energies are tied to one measured line, so the functionals' agreement on their size shows little, and it's their changes between members that test them. The runs have a frozen core, and on our test molecules r²SCAN's 2p shifts of Al, Si, P and S were on average 6 to 7% larger than all-electron PySCF's, by up to 0.6 eV, and some metals' were off by as large a share or more. A small shift whose initial- and final-state parts nearly cancel can be off by a larger one. A member with unlike atoms of an element gives the sort that its note names. Unless the quantity names an element, that atom can be of another element from one member to the next, as the one that binds comes first. Outside metals each face has its own zero, its vacuum level, so a change of binding energy between faces includes that of their potentials, and spectra wouldn't show it as it stands. Members can differ in their site and coverage, and their own records have the known errors."], "members": [{"member": "HCOOH", "note": "1s of O in HCOOH, bonded to C, and to Ta of the surface; counted from free HCOOH's O bonded to C; its own record has a doubt; its sort is unchecked against measurements. Here the slab is probably too thin or too distorted, so Ta's lines may be off by 0.8 eV, which can be most of a shift, and others are less sure.", "RPBE": -3.89, "PBEsol": -3.66}, {"member": "AcOH", "note": "1s of O in AcOH, bonded to C, and to Ta of the surface; counted from free AcOH's O bonded to C; its own record has a doubt; its sort is unchecked against measurements. Here the slab is probably too thin or too distorted, so Ta's lines may be off by 0.8 eV, which can be most of a shift, and others are less sure.", "RPBE": -3.15, "PBEsol": -2.92}, {"member": "EtCOOH", "note": "1s of O in EtCOOH, bonded to C, and to Ta of the surface; counted from free EtCOOH's O bonded to C; its own record has a doubt; its sort is unchecked against measurements. Here the slab is probably too thin or too distorted, so Ta's lines may be off by 0.8 eV, which can be most of a shift, and others are less sure.", "RPBE": -3.0, "PBEsol": -2.77}, {"member": "CF3COOH", "note": "1s of O in CF3COOH, bonded to C, and to Ta of the surface; counted from free CF3COOH's O bonded to C; its own record has a doubt; its sort is unchecked against measurements. Here the slab is probably too thin or too distorted, so Ta's lines may be off by 0.8 eV, which can be most of a shift, and others are less sure.", "RPBE": -4.96, "PBEsol": -4.74}]}, {"quantity": "C 1s binding energy from the Fermi level, in eV", "methods_and_checks": ["Plane-wave PAW DFT in VASP 6.6.1, as the difference of total energies with and without a core hole, corrected on a surface for the hole's periodic images. Each functional takes the same structure, which r²SCAN+rVV10 in our DFT code relaxed, mostly from a learned potential's proposal. Each element's binding energies are tied to one measured line, so the functionals' agreement on their size shows little, and it's their changes between members that test them. The runs have a frozen core, and on our test molecules r²SCAN's 2p shifts of Al, Si, P and S were on average 6 to 7% larger than all-electron PySCF's, by up to 0.6 eV, and some metals' were off by as large a share or more. A small shift whose initial- and final-state parts nearly cancel can be off by a larger one. A member with unlike atoms of an element gives the sort that its note names. Unless the quantity names an element, that atom can be of another element from one member to the next, as the one that binds comes first. Outside metals each face has its own zero, its vacuum level, so a change of binding energy between faces includes that of their potentials, and spectra wouldn't show it as it stands. Members can differ in their site and coverage, and their own records have the known errors."], "members": [{"member": "HCOOH", "note": "1s of C in HCOOH, bonded to H and 2 O, and to N of the surface; its own record has a doubt; its sort is unchecked against measurements. Here the slab is probably too thin or too distorted, so Ta's lines may be off by 0.8 eV, which can be most of a shift, and others are less sure.", "r²SCAN": 288.78, "RPBE": 288.57, "PBEsol": 288.6}, {"member": "AcOH", "note": "1s of C in AcOH, bonded to 2 O and C, and to N of the surface; its own record has a doubt; its sort is unchecked against measurements. Here the slab is probably too thin or too distorted, so Ta's lines may be off by 0.8 eV, which can be most of a shift, and others are less sure.", "r²SCAN": 288.94, "RPBE": 288.74, "PBEsol": 288.8}, {"member": "EtCOOH", "note": "1s of C in EtCOOH, bonded to 2 O and C, and to N of the surface; its own record has a doubt; its sort is unchecked against measurements. Here the slab is probably too thin or too distorted, so Ta's lines may be off by 0.8 eV, which can be most of a shift, and others are less sure.", "r²SCAN": 288.94, "RPBE": 288.74, "PBEsol": 288.8}, {"member": "CF3COOH", "note": "1s of C in CF3COOH, bonded to 2 O and C, and to Ta of the surface; its own record has a doubt; its sort is unchecked against measurements. Here the slab is probably too thin or too distorted, so Ta's lines may be off by 0.8 eV, which can be most of a shift, and others are less sure.", "r²SCAN": 286.91, "RPBE": 286.79, "PBEsol": 286.89}], "agreement": {"margin": 0.1, "all methods": {"on_each_member's_sign": {"agree": 4, "disagree": 0}, "on_each_pair's_order": {"agree": 5, "disagree": 0, "too_close_to_tell": 1}}, "RPBE against r²SCAN": {"on_each_member's_sign": {"agree": 4, "disagree": 0}, "on_each_pair's_order": {"agree": 5, "disagree": 0, "too_close_to_tell": 1}, "mean_difference": -0.182, "mean_absolute_difference_as_percent_of_the_mean_size": 0.1, "mean_absolute_difference_in_changes_between_members_as_percent_of_their_mean_size": 4.3}, "PBEsol against r²SCAN": {"on_each_member's_sign": {"agree": 4, "disagree": 0}, "on_each_pair's_order": {"agree": 5, "disagree": 0, "too_close_to_tell": 1}, "mean_difference": -0.12, "mean_absolute_difference_as_percent_of_the_mean_size": 0.0, "mean_absolute_difference_in_changes_between_members_as_percent_of_their_mean_size": 7.7}}}, {"quantity": "shift from the substrate's own line, of a surface atom that the species has changed, in eV", "methods_and_checks": ["Plane-wave PAW DFT in VASP 6.6.1, as the difference of total energies with and without a core hole, corrected on a surface for the hole's periodic images. Each functional takes the same structure, which r²SCAN+rVV10 in our DFT code relaxed, mostly from a learned potential's proposal. Each element's binding energies are tied to one measured line, so the functionals' agreement on their size shows little, and it's their changes between members that test them. The runs have a frozen core, and on our test molecules r²SCAN's 2p shifts of Al, Si, P and S were on average 6 to 7% larger than all-electron PySCF's, by up to 0.6 eV, and some metals' were off by as large a share or more. A small shift whose initial- and final-state parts nearly cancel can be off by a larger one. A member with unlike atoms of an element gives the sort that its note names. Unless the quantity names an element, that atom can be of another element from one member to the next, as the one that binds comes first. Outside metals each face has its own zero, its vacuum level, so a change of binding energy between faces includes that of their potentials, and spectra wouldn't show it as it stands. Members can differ in their site and coverage, and their own records have the known errors."], "members": [{"member": "HCOOH", "note": "4f7/2 of surface Ta bonded to 5 N, and to O of the species; its own record has a doubt; its sort is unchecked against measurements. Here the slab is probably too thin or too distorted, so Ta's lines may be off by 0.8 eV, which can be most of a shift, and others are less sure.", "r²SCAN": -0.15, "RPBE": -0.18, "PBEsol": -0.18}, {"member": "AcOH", "note": "4f7/2 of surface Ta bonded to 5 N, and to O of the species; its own record has a doubt; its sort is unchecked against measurements. Here the slab is probably too thin or too distorted, so Ta's lines may be off by 0.8 eV, which can be most of a shift, and others are less sure.", "r²SCAN": -0.05, "RPBE": -0.11, "PBEsol": -0.13}, {"member": "EtCOOH", "note": "4f7/2 of surface Ta bonded to 5 N, and to O of the species; its own record has a doubt; its sort is unchecked against measurements. Here the slab is probably too thin or too distorted, so Ta's lines may be off by 0.8 eV, which can be most of a shift, and others are less sure.", "r²SCAN": -0.13, "RPBE": -0.16, "PBEsol": -0.17}, {"member": "CF3COOH", "note": "4f7/2 of surface Ta bonded to 5 N, and to O of the species; its own record has a doubt; its sort is unchecked against measurements. Here the slab is probably too thin or too distorted, so Ta's lines may be off by 0.8 eV, which can be most of a shift, and others are less sure.", "r²SCAN": 0.11, "RPBE": 0.05, "PBEsol": 0.04}], "agreement": {"margin": 0.1, "all methods": {"on_each_member's_sign": {"agree": 2, "disagree": 0, "too_close_to_tell": 2}, "on_each_pair's_order": {"agree": 3, "disagree": 0, "too_close_to_tell": 3}}, "RPBE against r²SCAN": {"on_each_member's_sign": {"agree": 2, "disagree": 0, "too_close_to_tell": 2}, "on_each_pair's_order": {"agree": 3, "disagree": 0, "too_close_to_tell": 3}, "mean_difference": -0.045, "mean_absolute_difference_as_percent_of_the_mean_size": 40.9, "mean_absolute_difference_in_changes_between_members_as_percent_of_their_mean_size": 14.0}, "PBEsol against r²SCAN": {"on_each_member's_sign": {"agree": 2, "disagree": 0, "too_close_to_tell": 2}, "on_each_pair's_order": {"agree": 3, "disagree": 0, "too_close_to_tell": 3}, "mean_difference": -0.055, "mean_absolute_difference_as_percent_of_the_mean_size": 50.0, "mean_absolute_difference_in_changes_between_members_as_percent_of_their_mean_size": 20.9}}}]}